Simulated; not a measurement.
{"formula": "KBePO4", "space_group": "Pna2_1", "property": "point defect", "of": {"defect": "K vacancy"}, "method": {"name": "r²SCAN supercell at one k-point, searched from several starting structures in PBEsol, corrected for its size, and set against HSE06's band edges", "program": "VASP 6.6.1, with our DFT code for the band edges and the permittivity, and pydefect 0.10.1 for the correction", "known_error": "This sort of defect wasn't checked systematically, but donors' levels deeper than 0.1 eV were 0.4 eV from measured ones on average, and anion vacancies' 0.6 eV, and localised holes were up to 0.8 eV too deep; formation energies were 0.5 eV off for Schottky and Frenkel pairs, nearly all in halides, and a like calculation of neutral oxygen vacancies was 0.8 eV off."}, "notes": ["Charges from +1 to −1 were calculated, in a supercell of 56 atoms whose images lie 9.7 Å apart. There, at one mean-value k-point, away from Γ, VASP relaxed five defect structures with PBEsol, and then, with r²SCAN, the best at each charge that the defect held. A relaxation stops, often at its first step in the second functional, once it is predicted to gain under 4 meV more in the first or 8 meV in the second, and that gain is counted. One that runs out of steps may have up to 50 meV left. The size correction (after Kumagai and Oba) uses a static permittivity of 6.0 to 7.0 by axis.", "The remaining notes are on the crystal's structure and ground state.", "The gap in r²SCAN is typically 20 to 30% too narrow, by our tests."], "caution": "Some of these results are doubtful; see the notes after them.", "values": {"host_band_gap_eV": 7.21, "stable_charges": [0, -1], "further_charges_may_be_stable": true, "transition_levels": [{"charges": "0/-1", "above_valence_band_eV": 1.71, "below_conduction_band_eV": 5.5, "kind": "hole localised at the defect"}], "formation_energy_with_fermi_level_at_valence_band_top_eV": {"0": 1.22, "-1": 2.92}, "formation_energy_with_fermi_level_in_mid_gap_eV": -0.68, "growth_for_these_energies": {"favours_the_defect": "most", "chemical_potentials_from_elements_at_0_K_eV": {"K": -3.83}, "in_equilibrium_with": ["O₂ gas at 1000 K and 1 bar", "solid KBe₂P₃O₁₀ (structure by analogy)", "solid Be₃(PO₄)₂ (structure by analogy)"]}, "opposite_growth": {"chemical_potentials_from_elements_at_0_K_eV": {"K": -1.17}, "in_equilibrium_with": ["solid BeO from the Materials Project", "solid K₃P₇ (structure by analogy)", "solid K₃PO₄ from the Materials Project"], "adds_to_formation_energy_eV": 2.66}, "unpaired_electrons": {"0": 1, "-1": 0}, "capture_of_a_carrier": {"charge_before": 0, "captures": "electron", "zero_phonon_line_eV": 5.5, "relaxation_energy_eV": 1.49, "mean_phonon_energy_meV": 91, "huang_rhys_factor": 16.4, "classical_barrier_to_nonradiative_capture_eV": 2.69, "emission_peak_if_radiative_eV": 4.01, "emission_width_at_300_K_eV": 0.89}}, "structure": {"cell": {"a": 8.342, "b": 8.503, "c": 4.93}, "sites": [["K", "4a", 0.0019, 0.2133, 0], ["Be", "4a", 0.1836, 0.4113, 0.5112], ["P", "4a", 0.191, 0.5813, 0.0126], ["O", "4a", 0.009, 0.5914, 0.0126], ["O", "4a", 0.241, 0.2388, 0.6096], ["O", "4a", 0.2474, 0.043, 0.2255], ["O", "4a", 0.2486, 0.4513, 0.2085]], "relaxed_in": "r²SCAN", "starting_structure": "a measured one from the Crystallography Open Database"}, "ground_state": {"method": "r²SCAN", "program": "our DFT code", "energy_above_hull_meV_per_atom": 0, "magnetic_order": "none"}, "notes_on_the_results": {"notes": ["Aligned by the mean electrostatic potential, HSE06's valence-band top lies 0.86 eV below r²SCAN's, and its conduction-band bottom 0.28 eV above r²SCAN's, whose gap is 6.08 eV with the supercell's settings. Unless it is said below, a deep level stays put while those edges move, so its depth changes by that edge's shift.", "At the level (0/−1) the hole is localised on a pair of O that were 2.46 Å apart. Its energy is taken from the orbital that it empties, in the distorted cell with that orbital filled, since r²SCAN would spread it out, and moves with the valence-band top from r²SCAN to HSE06. It isn't known whether the defect can turn positive, since no starting structure put a second hole into the first one's distortion.", "At a charge of −1, its 10 nearest O (at first 2.73 to 3.30 Å away) move about 0.05 Å outwards, and its nearest Be (at first 3.31 Å away) moves about 0.05 Å inwards. At a charge of 0 the defect has the localised hole. It is shared by two O, which close from 2.46 to 2.29 Å and hold 60% and 27% of its orbital.", "At a charge of 0 the defect can capture an electron from the conduction-band bottom, which frees 5.50 eV. The atoms then move, by 2.3 amu^½ Å in mass-weighted distance, and give 1.49 eV to phonons, so the emission peaks at 4.01 eV. Of that relaxation, 0.52 eV is the correction for the cell's size, mostly for the ions' polarisation beyond it. The motion and its forces are only those within the cell. By the forces that set off that motion, the phonons' mean energy is 91 meV, and so the Huang–Rhys factor is 16. That makes the band 0.87 eV wide at half its height in the cold, and 0.89 eV at 300 K. The two states' parabolas cross 2.7 eV up, which is the classical barrier to capture without light. Any error in HSE06's gap passes into these energies. Stiff modes rule the phonons' mean energy, so the Huang–Rhys factor is a lower bound. The electron is taken from its band's edge, though by this method it first traps itself in this crystal, by 0.42 eV, which would lower the zero-phonon line by as much. In our tests in GaN, this method's emission peaks were 0.15 to 0.9 eV too low.", "By this method a hole also traps itself in the perfect crystal, by 0.92 eV, so no more than the rest of its depth binds it to the defect.", "O₂ is taken as no richer than at 1000 K and 1 bar, and all else is at 0 K. With the Fermi level less than 4.29 eV below the conduction-band bottom its energy is below zero, so it would form until it had pushed the Fermi level back.", "HSE06 often makes so wide a gap too narrow, by a few tenths of an eV or, in the widest, by over 2 eV, so levels may lie further from one edge or both than is given, and one just inside the true gap may be missed. The edges' error also passes into the formation energies of charged states, and of those with a shallow or localised carrier."]}, "run_times": {"this_property": ["Our DFT code, r²SCAN single point (28 atoms, 24 k-points): 12 s on 4 vCPUs (AMD EPYC).", "Our DFT code, HSE06 single point (28 atoms, 16 k-points): 62 s on 16 vCPUs (AMD EPYC).", "Our DFT code, r²SCAN single point with band energies (28 atoms, 54 k-points, bands at 4 k-points): 21 s on 4 vCPUs (AMD EPYC).", "Our DFT code, r²SCAN DFPT Γ-point phonons, permittivity and Born charges with their ground state (28 atoms, 24 k-points, further k-points of its own for the field's response): 67 s on 16 vCPUs (AMD EPYC).", "pydefect, finite-size charge corrections, 14 runs: 1 to 3 s each on 4 vCPUs (AMD EPYC), summing to 31 s.", "Its runs, timed or not, include those on the perfect crystal, and any on an element, but not those behind its hull of competing phases."]}}